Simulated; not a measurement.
{"formula": "MnFeZn6", "space_group": "P4/mmm", "property": "orbital make-up of the electronic states", "method": {"name": "r²SCAN, with Löwdin's projections of the states", "program": "our DFT code", "known_error": "In our tests on 61 crystals, our DFT code and VASP agreed within 0.05 eV on a centre and 1 point on a share nine times in ten, but another choice of orbitals often changes a share by 10 to 60% of itself, and typically moves a centre by 0.1 eV, or by 0.3 for an early metal's d and 0.7 for a metal's p."}, "notes": ["Our DFT code projects the states on free atoms' orbitals, made orthogonal by Löwdin's method, and our own script averages over energy, so counts and shares are approximate.", "A shell's centre is the mean energy of the middle 80% of its filled states, over all its element's atoms, and its marks are the means around their 10% and 90% points. Its count includes its share of the bonds, so a formally empty shell has one too.", "In our tests against measurement (in arXiv:1505.05245 and arXiv:2007.11150), r²SCAN put the d states of Zn and Cd 1.6 to 3.2 eV too high.", "Energies are from the Fermi level, and states are counted down to −12 eV, or −17 for Zn 3d. A shell may have gaps between its marks, so its centre is a mean and needn't be a level. Weight in a distant band can pull a mark far out, and the centre too.", "Densities of states are of both spins, and are converged to about 5%, except beside narrow peaks and in dips. Those at the Fermi level are averaged over about 0.1 eV, so beside a steep edge they take in its tail.", "The remaining notes are on the crystal's structure and ground state.", "r²SCAN puts the magnetic metals Cr, Fe and Co too low in energy beside many of their compounds, so one that has been made can seem unstable, most of all where that element is among its competing phases.", "r²SCAN can give a metal moments that are too large, or that the real one lacks, and can choose the wrong order."], "caution": "Some of these results are doubtful; see the notes after them.", "values": {"filled_shells": {"Mn 3d": {"electrons_per_atom": 5.9, "centre_eV": -2.73, "lower_mark_eV": -4.4, "upper_mark_eV": -0.8}, "Fe 3d": {"electrons_per_atom": 7.0, "centre_eV": -2.37, "lower_mark_eV": -4.1, "upper_mark_eV": -0.6}, "Zn 3d": {"electrons_per_atom": 10.0, "centre_eV": -7.67, "lower_mark_eV": -8.3, "upper_mark_eV": -7.1}}, "states_at_the_fermi_level_per_eV_per_atom": 0.35, "mean_states_per_eV_per_atom_in_ranges_from_the_fermi_level": {"−1.5 to 0 eV": 0.49, "−0.3 to 0 eV": 0.39, "0 to 0.3 eV": 0.39, "0 to 1.5 eV": 0.33}, "shares_at_the_fermi_level_percent": {"Fe 3d": 26, "Mn 3d": 24, "Zn 3d": 2, "the rest": 48}, "states_at_the_fermi_level_per_eV_per_atom_of_its_element": {"Mn 3d": 0.68, "Fe 3d": 0.73, "Zn 3d": 0.009}}, "structure": {"cell": {"a": 5.381, "c": 3.714}, "sites": [["Mn", "1a", 0, 0, 0], ["Fe", "1c", 0.5, 0.5, 0], ["Zn", "2f", 0, 0.5, 0], ["Zn", "4k", 0.2544, 0.2544, 0.5]], "relaxed_in": "r²SCAN", "starting_structure": "a calculated one from the Alexandria database"}, "ground_state": {"method": "r²SCAN", "program": "our DFT code", "energy_above_hull_meV_per_atom": 4, "magnetic_order": "ferromagnetic"}, "notes_on_the_results": {"notes": ["Within 1.5 eV of the Fermi level the density of states, per eV and atom and averaged over about 0.1 eV, is highest (0.59) at −0.50 eV. Within 1.5 eV of the Fermi level it is lowest (0.24) at +0.50 eV.", "The rest of the states lies in shells that aren't named, such as most elements' outer s, or in no orbital, as between the atoms. At the Fermi level it is so large that the named shells are a poor description. Most metals' empty p shells aren't projected on, so their neighbours' counts and shares take in part of that weight."]}, "run_times": {"this_property": ["Our DFT code, r²SCAN single point with density of states, 2 runs (8 atoms, 2,592-point k-mesh for the density of states, spin-polarised): 29 s (490 k-points) and 52 s (1,500 k-points) on 16 vCPUs (AMD EPYC)."]}}